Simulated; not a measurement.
{"formula": "AuSe", "space_group": "C2/m", "property": "relaxed structure and formation energy", "method": {"name": "r²SCAN+rVV10", "program": "dft", "known_error": "On layered crystals in our tests, it missed measured formation enthalpies by 0.08 eV per atom and volumes by 1.9% on average. Its competing phases and elements may have used any of our builds. Put on one zero, their energies agreed within 0.13 meV per atom in nine of ten, but about one magnetic run in fifty ended in another state."}, "notes": ["The values with spin–orbit coupling rest on a further run, with no atom moved. All the others leave it out.", "The hull is built from a list of measured and predicted phases of these elements, in the same method. Most of those were relaxed by a learned potential and then loosely by DFT, which in a few left the potential's cell as it was.", "In our tests the cohesive energies of 22 transition metals missed by 0.4 eV per atom on average, and a compound carries its elements' errors in proportion.", "The states at the Fermi level are averaged over about 0.1 eV.", "A label such as Au1 counts that element's sites, in the structure's order.", "The formation energy is relative to fcc Au and trigonal Se."], "structure": {"cell": {"a": 12.225, "b": 3.725, "c": 8.444, "beta": 102.21}, "sites": [["Au", "4i", 0.037, 0, 0.2963], ["Au", "4i", 0.3501, 0, 0.9879], ["Se", "4i", 0.3253, 0, 0.6936], ["Se", "4i", 0.3988, 0, 0.2824]], "relaxed_in": "r²SCAN+rVV10", "before_relaxation": {"source": "a measured one from the Crystallography Open Database", "space_group": "C2/m", "cell": {"a": 12.202, "b": 3.69, "c": 8.433, "beta": 103.15}, "sites": [["Au", "4i", 0.0335, 0, 0.2961], ["Au", "4i", 0.3547, 0, 0.9808], ["Se", "4i", 0.329, 0, 0.687], ["Se", "4i", 0.393, 0, 0.275]]}}, "values": {"formation_energy_eV_per_atom": -0.087, "energy_above_hull_meV_per_atom": 0, "cohesive_energy_eV_per_atom": 3.34, "band_gap_eV": 0.0, "states_at_fermi_level_per_eV_per_atom": 0.1, "unenhanced_sommerfeld_coefficient_mJ_per_K2_per_mol_of_atoms": 0.24, "density_g_per_cm3": 9.75, "volume_Å3_per_atom": 23.49, "magnetic_order": "none", "formation_energy_with_spin_orbit_eV_per_atom": -0.082, "band_gap_with_spin_orbit_eV": 0.0, "states_at_fermi_level_with_spin_orbit_per_eV_per_atom": 0.1, "dimensions_of_bonding": 2, "is_polar": false, "nearest_neighbours_Å": {"Au–Se": 2.43}, "neighbours": {"Au1": "4 Se at 2.50 Å [AuSe₄ square, angles 84 to 96°]", "Au2": "2 Se at 2.43 and 2.44 Å (173° apart) and 2 Au at 3.12 Å", "Se1": "3 Au (1 at 2.44 and 2 at 2.50 Å)", "Se2": "3 Au (1 at 2.43 and 2 at 2.50 Å)"}, "lowest_mixture_of_other_formulas": [{"formula": "AuSe2", "space_group": "Pma2", "share_of_atoms": 0.75, "formation_energy_eV_per_atom": -0.044, "structure_is_by_analogy": true}, {"formula": "Au", "share_of_atoms": 0.25}], "energy_above_that_mixture_meV_per_atom": -54}, "measured": ["Measured at an unlisted temperature: a = 12.202 Å, b = 3.690 Å, c = 8.433 Å and β = 103.15° (Rabenau and Schulz, Journal of the Less Common Metals, 1976; COD 1510297). The relaxed volume is 1.6% larger. In the measured cell, the relaxed fractional coordinates put every atom within 0.10 Å of its measured place.", "Measured on AuSe (α, C2/m): band gap 0.6 eV (bulk).", "Measured on AuSe (β, C2/m): band gap 0.7 eV (bulk).", "Measured on AuSe (monoclinic, C2/m): formation enthalpy -7.9 kJ/mol (298 K).", "Measured on AuSe (α, C2/m): formation enthalpy -1.9 kcal/mol (298 K).", "Measured on AuSe (monoclinic, C2/m): formation enthalpy -0.0409 eV/atom (298 K).", "Measured: volume 23.11 Å³/atom (diffraction)."], "notes_on_the_results": {"notes": ["DFT reaches this structure both by itself and after a learned potential has taken the relaxation's first steps. No distortion of lower symmetry was looked for, except any that an order of spins or orbitals brings, so the crystal may be unstable against one.", "Through its 4 Se, Au1 shares edges with 2 Au, and corners with 4 Au (Au–Se–Au 92 to 94°). Through its 2 Se, Au2 shares corners with 4 Au (Au–Se–Au 92 to 94°).", "The strongest bonds, judged by their lengths, form layers, and the shortest contact between those is Au–Au at 3.74 Å.", "Another structure of this formula, a measured one (COD 1510294) in space group C2/m too, lies 1 meV per atom below the crystal, which counts as a tie, and has nearly the same volume.", "No lower state came from starting with parallel spins.", "It has no gap, as the valence and conduction bands overlap, by at least 0.63 eV.", "With spin–orbit coupling it has no gap, as the valence and conduction bands overlap by at least 0.61 eV. Without it there is none, as they overlap by at least 0.63 eV. The two overlaps come from different k-points, so a change in them needn't all be the coupling's."]}, "run_times": {"relaxation_and_ground_state": ["r²SCAN+rVV10 single point, 3 runs (8 atoms): from 10 s (200 k-points, light settings) to 12 s (60 k-points, spin-polarised) on 4 vCPUs (AMD EPYC), summing to 34 s.", "r²SCAN+rVV10 single point, 2 runs (8 atoms, 200 k-points, spin-polarised, light settings): 9 to 10 s each on 16 vCPUs (AMD EPYC).", "r²SCAN+rVV10 relaxation, 4 runs (8 atoms): from 8 s (96 k-points, 4 steps) to 26 s (480 k-points, 6 steps) on 16 vCPUs (AMD EPYC), summing to 62 s.", "r²SCAN+rVV10 single point with band energies, 3 runs (8 atoms, 240 k-points): from 7 s (bands at 15 k-points) to 18 s (bands at 314 k-points) on 16 vCPUs (AMD EPYC), summing to 33 s.", "r²SCAN+rVV10 single point with density of states (8 atoms, 128 k-points, 1,024-point k-mesh for the density of states): 9 s on 16 vCPUs (AMD EPYC).", "r²SCAN+rVV10+SOC single point with density of states (8 atoms, 128 k-points, 1,024-point k-mesh for the density of states): 39 s on 16 vCPUs (AMD EPYC).", "r²SCAN+rVV10+SOC single point with band energies (8 atoms, 128 k-points, bands at 13 k-points): 15 s on 16 vCPUs (AMD EPYC).", "Together these used 49 vCPU-minutes."]}}